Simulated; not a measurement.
{"formula": "LiPaCl5", "space_group": "C2/c", "property": "electric field gradients and quadrupole couplings", "method": {"name": "r²SCAN+rVV10", "program": "dft", "known_error": "In our tests on 74 crystals, none a known magnet or with a U, 83 quadrupole couplings lay typically 10% from the measured ones, but small ones can be far off, and in four salts with nearly degenerate d orbitals Fe's Mössbauer splittings were mostly 1.6 to 3 times too large."}, "notes": ["The gradients are for atoms at rest. Vzz is the tensor's principal value of largest size. A coupling is the size of eQVzz/h, for the isotope's tabulated quadrupole moment Q (Stone, IAEA, INDC(NDS)-0833, 2021). A site's number counts its element's sites in the structure's order.", "Spin–orbit coupling is left out, which can move the gradients at and beside Pa. In our tests it moved some heavy elements' by next to nothing, and Bi's in Bi₂Se₃ by over half.", "The gradients are those of the magnetic state, whose order, uneven filling of the orbitals or slight distortion can give a site a gradient or an asymmetry that the structure's symmetry forbids. Where it makes a site's atoms differ, the largest is given. An NQR line leaves out the hyperfine field of that order, which would split it.", "The remaining notes are on the crystal's structure and ground state.", "Few compounds of Pa have been made, so a missing competing phase is likelier than usual.", "A partly filled 5f shell has several states in r²SCAN, and a calculation can end in one that is up to 0.1 eV per atom above the lowest, with another gap and another ranking of the magnetic orders.", "r²SCAN puts the filled 5f levels of protactinium too high and the empty ones too low, so the real gap may be much wider than r²SCAN's, as it was by 1.5 to 2 eV in our tests of three dioxides.", "With spin–orbit coupling a gap in r²SCAN+rVV10 is usually too narrow, so it needn't be nearer the real one than the gap without.", "r²SCAN+rVV10 can choose the wrong magnetic order, or give one to a crystal that really has none."], "caution": "The crystal's structure or ground state is in some doubt; see the notes after the results.", "values": {"sites": {"Li": {"Vzz_1e21_V_per_m2": -0.029, "asymmetry": 0.41, "isotope": "7Li", "quadrupole_coupling_size_MHz": 0.028, "highest_NQR_line_MHz": 0.015}, "Pa": {"Vzz_1e21_V_per_m2": null}, "Cl1": {"Vzz_1e21_V_per_m2": 7.44, "asymmetry": 0.19, "Vzz_axis": "at 16° to its shortest bond (to Pa)", "isotope": "35Cl", "quadrupole_coupling_size_MHz": 14.7, "highest_NQR_line_MHz": 7.4}, "Cl2": {"Vzz_1e21_V_per_m2": 3.95, "asymmetry": 0.2, "Vzz_axis": "at 35° to its shortest bond (to Li)", "isotope": "35Cl", "quadrupole_coupling_size_MHz": 7.81, "highest_NQR_line_MHz": 3.93}, "Cl3": {"Vzz_1e21_V_per_m2": 3.89, "asymmetry": 0.72, "Vzz_axis": "at 30° to its shortest bond (to Li)", "isotope": "35Cl", "quadrupole_coupling_size_MHz": 7.68, "highest_NQR_line_MHz": 4.16}}}, "structure": {"cell": {"a": 10.344, "b": 9.012, "c": 10.196, "beta": 118.53}, "sites": [["Li", "4e", 0, 0.1549, 0.25], ["Pa", "4c", 0.25, 0.25, 0], ["Cl", "4e", 0, 0.6655, 0.25], ["Cl", "8f", 0.123, 0.3138, 0.1614], ["Cl", "8f", 0.1624, 0.0262, 0.4688]], "relaxed_in": "r²SCAN+rVV10", "starting_structure": "a calculated one from the Alexandria database"}, "ground_state": {"method": "r²SCAN+rVV10", "program": "dft", "energy_above_hull_meV_per_atom": 71, "magnetic_order": "antiferromagnetic", "kind_of_order_is_decided_in_this_method": false}, "notes_on_the_results": {"notes": ["In 10²¹ V/m², Vzz comes out as +29.7 (asymmetry 0.25) at Pa. That isn't given as a value, since the f shell may be partly filled, and this calculation can't be relied on for which of its orbitals are filled.", "By Löwdin's projections, Cl1's p orbital along the axis of Vzz holds 1.67 electrons, and the two across it 1.82 each on average; Cl2's p orbital along the axis of Vzz holds 1.75 electrons, and the two across it 1.84 each on average; Cl3's p orbital along the axis of Vzz holds 1.75 electrons, and the two across it 1.84 each on average. These counts move charge from anions to cations, so they compare only between sites with like neighbours, and to about 0.03 electron. In our tests an imbalance of under 0.2 electron followed the gradient poorly.", "The remaining notes are on the crystal's structure and ground state.", "The ground state's moments on protactinium are the spins alone, without the orbital moments that spin–orbit coupling brings. The real moments on protactinium, and their order, may be quite different, or they may vanish.", "The magnetic order is undecided, since the lowest states are too close to rank with confidence.", "The gap depends on the order: in r²SCAN+rVV10 and on the same k-points, another state, with a net moment of 1.0 μB per formula unit, has a gap that is 0.16 eV narrower."]}, "run_times": {"this_property": ["r²SCAN+rVV10 single point with electric field gradients (14 atoms, 96 k-points, spin-polarised): 1.8 min on 16 vCPUs (Intel Xeon).", "r²SCAN+rVV10 single point (14 atoms, 96 k-points, spin-polarised): 1.7 min on 16 vCPUs (Intel Xeon).", "Together these used 57 vCPU-minutes."]}}